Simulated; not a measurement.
{"formula": "KAsSe2", "space_group": "Cc", "property": "relaxed structure and ground state", "method": {"name": "BEEF-vdW", "program": "VASP 6.6.1", "in_general": "The crystal is relaxed with density functional theory in VASP, a plane-wave PAW code, using BEEF-vdW, a nonlocal van der Waals functional that was trained on molecules, solids and surfaces, with spin. DFT starts from a learned potential's guess (PET-MAD or PET-OMat) where that lies near the starting structure, and from the starting structure too where the guess goes far. A few collinear magnetic orders are tried wherever a moment survives, and the relaxation keeps the starting symmetry unless such an order lowers it. All this is at 0 K, for perfectly ordered crystals, without zero-point energy, spin–orbit coupling or a Hubbard U. VASP gives the energies, forces and stresses, and our own optimiser moves the atoms and the cell, with the stress corrected for the finite cutoff.", "caveats": ["It is sometimes given in P1, a subgroup of this structure's Cc."]}, "structure": {"cell": {"a": 8.018, "b": 11.055, "c": 13.058, "beta": 108.21}, "sites": [["K", "4a", 0, 0.0144, 0], ["K", "4a", 0.0633, 0.2776, 0.7592], ["As", "4a", 0.0089, 0.4252, 0.4453], ["As", "4a", 0.0704, 0.3506, 0.1774], ["Se", "4a", 0.3065, 0.4874, 0.213], ["Se", "4a", 0.3406, 0.2188, -0.0003], ["Se", "4a", 0.3498, 0.0463, 0.7481], ["Se", "4a", 0.3885, 0.1215, 0.4842]], "relaxed_in": "BEEF-vdW", "starting_structure": "a calculated one from the Materials Project", "before_relaxation": {"space_group": "Cc", "cell": {"a": 7.836, "b": 10.796, "c": 12.763, "beta": 107.81}, "sites": [["K", "4a", 0, 0.014, 0], ["K", "4a", 0.0596, 0.2744, 0.7615], ["As", "4a", 0.0119, 0.4261, 0.4442], ["As", "4a", 0.0746, 0.3511, 0.1783], ["Se", "4a", 0.3071, 0.4932, 0.2112], ["Se", "4a", 0.3431, 0.2189, 0.0012], ["Se", "4a", 0.3488, 0.0459, 0.7471], ["Se", "4a", 0.3921, 0.1241, 0.4842]]}}, "values": {"volume_Å3_per_atom": 34.36, "density_g_per_cm3": 3.29, "formation_energy_eV_per_atom": -0.654, "band_gap_eV": 1.58, "least_direct_gap_eV": 1.65, "magnetic_order": "none"}, "measured": ["Measured at an unlisted temperature: a = 7.750 Å, b = 10.576 Å, c = 12.627 Å and β = 107.87° (Sheldrick and Häusler, Zeitschrift für anorganische und allgemeine Chemie 561, 139, 1988; COD 1540955). The relaxed volume is 11.6% larger. In the measured cell, the relaxed fractional coordinates put every atom within 0.08 Å of its measured place."], "notes_on_the_results": {"notes": ["Relaxed KAsSe₂: space group Cc, 16 atoms in the primitive cell, 34.36 Å³ per atom, 3.29 g/cm³", "Neighbours: K1 has 7 Se (6 at 3.51 to 3.62 and 1 at 4.11 Å) and 1 As at 3.83 Å [2 more As at 4.32 to 4.41 Å]. K2 has 7 Se at 3.30 to 3.80 Å and 1 As at 4.02 Å [4 more As at 4.19 to 4.31 Å]. As1 and As2 have 3 Se at 2.34 to 2.51 Å and 1 K at 3.83 to 4.02 Å. Se1 and Se2 have 1 As at 2.34 to 2.35 Å and 4 K at 3.30 to 3.60 Å. Se3 has 2 As at 2.51 Å (97° apart) and 3 K (1 at 3.41, 1 at 3.47 and 1 at 3.62 Å). Se4 has 2 As at 2.49 and 2.51 Å (100° apart) and 3 K (1 at 3.52, 1 at 3.80 and 1 at 4.11 Å).", "Formation energy: −0.654 eV per atom, from bcc K (space group Im-3m), grey As (space group R-3m) and trigonal Se (space group P3_121).", "Magnetism: no moments survive from a start with parallel spins.", "Band gap (BEEF-vdW): 1.58 eV, indirect, from a point near k = (0, 0.35, 0) to the zone-boundary point k = (0, 1, 0). The least direct gap is 1.65 eV, at the zone-boundary point k = (0, 1, 0). Here k is in the reciprocal axes of the conventional cell."]}, "run_times": {"this_calculation": ["The learned potential PET-MAD, first guess at the structure, which DFT may not use (16 atoms): 12 s on 4 vCPUs (Intel Xeon).", "VASP, BEEF-vdW single point, 2 runs (16 atoms): 60 s (12 k-points, spin-polarised, light settings) and 2.0 min (45 k-points) on 32 vCPUs.", "The learned potential PET-OMat, finite-difference Hessian to precondition DFT's relaxation (16 atoms): 9 s on 4 vCPUs (AMD EPYC).", "VASP, BEEF-vdW relaxation (16 atoms, 12 k-points, 3 steps): 2.1 min on 32 vCPUs (AMD EPYC).", "VASP, BEEF-vdW single point with band energies (16 atoms, 18 k-points, bands at 85 k-points): 5.7 min on 32 vCPUs (Intel Xeon).", "Together these used 5.8 vCPU-hours."]}}